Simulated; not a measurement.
{"formula": "ZnTeF6", "space_group": "R-3", "property": "surface energy and band edges", "of": {"face": "(1 1 -2 0)", "termination": "2 F, with F at 0.28 Å beneath it as cut"}, "method": {"name": "r²SCAN on a slab, with HSE06 for the band edges that are marked so", "program": "dft", "known_error": "In our tests on ten faces, ionisation energies were on average 0.4 eV off in HSE06 and 0.8 in r²SCAN, and up to 1.1 and 1.7 too low (MgO), and seven faces' affinities 0.3 and 0.4 eV off on average, and up to 0.9 and 1.2; the surface energy is untested."}, "notes": ["The cut breaks 4.6 Te–F (2.08 Å) and 4.6 Zn–F (2.02 Å) bonds per nm², for the two new faces together.", "The slab is bare and stoichiometric. A learned potential (PET-OMat) chose its cut and starting positions, from which r²SCAN relaxed it, with its middle held. A reconstruction may have been missed.", "The remaining notes are on the crystal's structure and ground state.", "The gap of a halide in r²SCAN is typically 25 to 35% too narrow, by our tests.", "With spin–orbit coupling a gap in r²SCAN is usually too narrow, so it needn't be nearer the real one than the gap without."], "caution": "Some of these results are doubtful; see the notes after them.", "values": {"surface_energy_J_per_m2": 0.12, "ionisation_energy_eV": 7.39, "electron_affinity_eV": 3.48, "ionisation_energy_hse06_eV": 8.12, "electron_affinity_hse06_eV": 3.22, "gap_at_face_eV": 3.91, "tensile_surface_stress_averaged_over_directions_N_per_m": 0.5, "outer_atoms_move_out_from_slab_middle_A": {"F": {"least": -0.53, "greatest": 0.17}}}, "structure": {"cell": {"a": 5.262, "c": 14.37}, "sites": [["Zn", "3a", 0, 0, 0], ["Te", "3b", 0, 0, 0.5], ["F", "18f", 0.0064, 0.3725, 0.749]], "relaxed_in": "r²SCAN", "starting_structure": "a calculated one, made by putting other elements into a structure from the Materials Project or the Crystallography Open Database and relaxing it with the learned potential PET-OMat", "slab": {"atoms": 48, "thickness_A": 15.8, "surface_cell": {"a": 5.67, "b": 7.74, "gamma": 84.1}}}, "ground_state": {"method": "r²SCAN", "program": "dft", "energy_above_hull_meV_per_atom": 103, "magnetic_order": "none"}, "notes_on_the_results": {"notes": ["Relaxing moves F atoms by up to 1.9 Å, so the values are of a face that has rearranged, and may no longer end as it was cut.", "The face is weakly bound and r²SCAN lacks long-range dispersion forces, so its surface energy may be too low.", "The surface stress isn't converged with thickness: a thinner slab gives 0.8 N/m.", "The values leave out spin–orbit coupling, which takes the crystal's gap from 3.91 to 3.78 eV, and can move both band edges."]}, "run_times": {"this_property": ["The learned potential PET-OMat, first guess at the structure, which DFT may not use (8 atoms): 9 s on 4 vCPUs (Intel Xeon).", "The learned potential PET-OMat, screening and relaxations of candidate slabs, 3 runs (at most 128 atoms): from 86 s (1 face) to 9.4 min (14 faces) on 16 vCPUs, summing to 13 min.", "r²SCAN relaxation in a fixed cell, 5 runs (cell with vacuum): from 23 s (32 atoms, 9 k-points, 9 steps) to 1.9 min (80 atoms, 8 k-points, 16 steps) on 16 vCPUs (AMD EPYC), summing to 4.1 min.", "r²SCAN single point, 5 runs (cell with vacuum): from 8 s (24 atoms, 16 k-points) to 29 s (80 atoms, 8 k-points) on 16 vCPUs (AMD EPYC), summing to 83 s.", "r²SCAN single point, 4 runs: from 5 s (8 atoms, 120 k-points) to 20 s (32 atoms, 6 k-points, cell with vacuum) on 4 vCPUs (AMD EPYC), summing to 40 s.", "r²SCAN single point with band energies, 2 runs (cell with vacuum): 30 s (48 atoms, 12 k-points, bands at 29 k-points) and 64 s (80 atoms, 8 k-points, bands at 22 k-points) on 16 vCPUs (AMD EPYC).", "r²SCAN single point with band energies (8 atoms, 4×4×4 k-mesh, bands at 1 k-point): 5 s on 4 vCPUs (AMD EPYC).", "HSE06 single point with band energies (8 atoms, 4×4×4 k-mesh, bands at 1 k-point): 10 s on 16 vCPUs (AMD EPYC).", "HSE06 single point (32 atoms, 6 k-points, cell with vacuum): 42 s on 16 vCPUs (AMD EPYC).", "Together these used 5.6 vCPU-hours.", "These runs were for 3 cuts of its faces together."]}}